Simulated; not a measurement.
{"formula": "Y2Br3", "space_group": "C2/m", "property": "Bader charges", "method": {"name": "r²SCAN+rVV10, with Bader's analysis of the density", "program": "our DFT code", "known_error": "In our tests on over 100 crystals, our DFT code's and VASP's mean charges of an element differed by 0.01 e in the median, and by about 0.3 e at most, in perchlorates, where our DFT code's match a calculation with all the electrons."}, "notes": ["Sites are numbered by element in the order of the structure's list, and are given only where an element's atoms differ by 0.05 e or more.", "A Bader charge is not an oxidation state: in a salt it's usually smaller, and in an alloy it also counts how the atoms share the space.", "Our own script averages the atoms' charges, and gives any maximum of the density on a bond between two like atoms of a non-metal or metalloid to those atoms."], "caution": "The crystal's structure or ground state is in some doubt; see the notes after the results.", "values": {"mean_charges_e": {"Y": 1.15, "Br": -0.77}, "charges_of_unlike_sites_e": {"Y1": 0.78, "Y2": 1.52}, "mean_basin_volumes_Å3": {"Y": 22.8, "Br": 33.9}}, "structure": {"cell": {"a": 16.248, "b": 3.907, "c": 10.637, "beta": 119.17}, "sites": [["Y", "4i", 0.0822, 0, 0.4519], ["Y", "4i", 0.3657, 0, 0.2126], ["Br", "4i", 0.1589, 0, 0.0111], ["Br", "4i", 0.2731, 0, 0.3814], ["Br", "4i", 0.4527, 0, 0.7692]], "relaxed_in": "r²SCAN+rVV10", "starting_structure": "a calculated one from the Materials Project"}, "ground_state": {"method": "r²SCAN+rVV10", "program": "our DFT code", "energy_above_hull_meV_per_atom": 0, "magnetic_order": "none"}, "notes_on_the_results": {"notes": ["The remaining notes are on the crystal's structure and ground state.", "At its size, the gap in r²SCAN+rVV10 is typically 20 to 40% too narrow, by our tests, and can be under half the real one."]}, "run_times": {"this_property": ["Our DFT code, r²SCAN+rVV10 single point with Bader charges (10 atoms, 144 k-points): 11 s on 16 vCPUs (AMD EPYC)."]}}